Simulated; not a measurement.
{"series": "Ions by the loss of H from CHFₙ, in the gas", "what_changes": "the number of F ligands, n", "about": "These values are gathered from the members' own records, and the series may have further members that aren't given here. A pair of members is compared in the methods that have both. The methods disagree on it if two put it in opposite orders, each by more than any stated margin, and it's otherwise too close to tell if one is within that margin. Signs are counted likewise. A percentage is null where the mean size is within the margin. Agreement between methods doesn't show that they're right.", "quantities": [{"quantity": "the threshold at 0 K of dissociative attachment, with the electron on what is lost, in eV", "methods_and_checks": ["A threshold is the least energy that an electron has to bring for the parts at rest, with no barrier or resonance calculated, and a negative one means that the step gives out energy. Single points in PySCF, in a triple-zeta basis with diffuse functions (quadruple zeta for CCSD(T)), on ωB97X-D3(BJ) structures, with a shared spin–orbit shift and, unless the value is vertical, zero-point energy. A member may never have been made. Each ion has the lowest form that any start reached. Other isomers weren't searched for, and may lie lower. Thresholds of attachment aren't checked against measurements."], "members": [{"member": "e⁻ + CH → C + H⁻", "ωB97M-V": 2.7, "PBE0-D3(BJ)": 2.83, "r²SCAN-D4": 2.66, "B2GP-PLYP-D3(BJ)": 2.85, "CCSD(T)": 2.7}, {"member": "e⁻ + CHF2 → CF2 + H⁻", "ωB97M-V": 1.85, "PBE0-D3(BJ)": 2.31, "r²SCAN-D4": 2.28, "B2GP-PLYP-D3(BJ)": 2.27, "CCSD(T)": 1.94}, {"member": "e⁻ + CHF3 → CF3 + H⁻", "ωB97M-V": 3.77, "PBE0-D3(BJ)": 3.74, "r²SCAN-D4": 3.58, "B2GP-PLYP-D3(BJ)": 3.91, "CCSD(T)": 3.82}], "agreement": {"margin": 0.05, "all methods": {"on_each_member's_sign": {"agree": 3, "disagree": 0}, "on_each_pair's_order": {"agree": 3, "disagree": 0}}, "PBE0-D3(BJ) against ωB97M-V": {"on_each_member's_sign": {"agree": 3, "disagree": 0}, "on_each_pair's_order": {"agree": 3, "disagree": 0}, "mean_difference": 0.187, "mean_absolute_difference_as_percent_of_the_mean_size": 7.5, "mean_absolute_difference_in_changes_between_members_as_percent_of_their_mean_size": 25.5}, "r²SCAN-D4 against ωB97M-V": {"on_each_member's_sign": {"agree": 3, "disagree": 0}, "on_each_pair's_order": {"agree": 3, "disagree": 0}, "mean_difference": 0.0667, "mean_absolute_difference_as_percent_of_the_mean_size": 7.9, "mean_absolute_difference_in_changes_between_members_as_percent_of_their_mean_size": 32.3}, "B2GP-PLYP-D3(BJ) against ωB97M-V": {"on_each_member's_sign": {"agree": 3, "disagree": 0}, "on_each_pair's_order": {"agree": 3, "disagree": 0}, "mean_difference": 0.237, "mean_absolute_difference_as_percent_of_the_mean_size": 8.5, "mean_absolute_difference_in_changes_between_members_as_percent_of_their_mean_size": 14.6}, "CCSD(T) against ωB97M-V": {"on_each_member's_sign": {"agree": 3, "disagree": 0}, "on_each_pair's_order": {"agree": 3, "disagree": 0}, "mean_difference": 0.0467, "mean_absolute_difference_as_percent_of_the_mean_size": 1.7, "mean_absolute_difference_in_changes_between_members_as_percent_of_their_mean_size": 4.7}}}, {"quantity": "the threshold at 0 K of dissociative ionisation, in eV", "methods_and_checks": ["A threshold is the least energy that an electron has to bring for the parts at rest, with no barrier or resonance calculated, and a negative one means that the step gives out energy. Single points in PySCF, in a triple-zeta basis with diffuse functions (quadruple zeta for CCSD(T)), on ωB97X-D3(BJ) structures, with a shared spin–orbit shift and, unless the value is vertical, zero-point energy. A member may never have been made. Each ion has the lowest form that any start reached. Other isomers weren't searched for, and may lie lower. The check that follows covers only the members that are marked as within it. On 16 measured thresholds of dissociative ionisation (of halomethanes, three hydrides and three carbonyls), ωB97M-V is off by a mean of 0.25 eV (2.1%), which passes the limit of 3% that was set beforehand, as do its trends."], "members": [{"member": "e⁻ + CH → C⁺ + H + 2 e⁻", "ωB97M-V": 14.76, "PBE0-D3(BJ)": 14.92, "r²SCAN-D4": 15.0, "B2GP-PLYP-D3(BJ)": 14.68, "CCSD(T)": 14.62}, {"member": "e⁻ + CHF2 → CF2⁺ + H + 2 e⁻", "ωB97M-V": 14.01, "PBE0-D3(BJ)": 14.02, "r²SCAN-D4": 13.98, "B2GP-PLYP-D3(BJ)": 14.02, "CCSD(T)": 14.07}, {"member": "e⁻ + CHF3 → CF3⁺ + H + 2 e⁻", "note": "It's within the check.", "ωB97M-V": 13.44, "PBE0-D3(BJ)": 13.4, "r²SCAN-D4": 13.38, "B2GP-PLYP-D3(BJ)": 13.49, "CCSD(T)": 13.58}], "agreement": {"margin": 0.05, "all methods": {"on_each_member's_sign": {"agree": 3, "disagree": 0}, "on_each_pair's_order": {"agree": 3, "disagree": 0}}, "PBE0-D3(BJ) against ωB97M-V": {"on_each_member's_sign": {"agree": 3, "disagree": 0}, "on_each_pair's_order": {"agree": 3, "disagree": 0}, "mean_difference": 0.0433, "mean_absolute_difference_as_percent_of_the_mean_size": 0.5, "mean_absolute_difference_in_changes_between_members_as_percent_of_their_mean_size": 15.2}, "r²SCAN-D4 against ωB97M-V": {"on_each_member's_sign": {"agree": 3, "disagree": 0}, "on_each_pair's_order": {"agree": 3, "disagree": 0}, "mean_difference": 0.05, "mean_absolute_difference_as_percent_of_the_mean_size": 0.8, "mean_absolute_difference_in_changes_between_members_as_percent_of_their_mean_size": 22.7}, "B2GP-PLYP-D3(BJ) against ωB97M-V": {"on_each_member's_sign": {"agree": 3, "disagree": 0}, "on_each_pair's_order": {"agree": 3, "disagree": 0}, "mean_difference": -0.00667, "mean_absolute_difference_as_percent_of_the_mean_size": 0.3, "mean_absolute_difference_in_changes_between_members_as_percent_of_their_mean_size": 9.8}, "CCSD(T) against ωB97M-V": {"on_each_member's_sign": {"agree": 3, "disagree": 0}, "on_each_pair's_order": {"agree": 3, "disagree": 0}, "mean_difference": 0.02, "mean_absolute_difference_as_percent_of_the_mean_size": 0.8, "mean_absolute_difference_in_changes_between_members_as_percent_of_their_mean_size": 21.2}}}, {"quantity": "the threshold at 0 K of dissociative attachment, with the electron on what remains, in eV", "methods_and_checks": ["A threshold is the least energy that an electron has to bring for the parts at rest, with no barrier or resonance calculated, and a negative one means that the step gives out energy. Single points in PySCF, in a triple-zeta basis with diffuse functions (quadruple zeta for CCSD(T)), on ωB97X-D3(BJ) structures, with a shared spin–orbit shift and, unless the value is vertical, zero-point energy. A member may never have been made. Each ion has the lowest form that any start reached. Other isomers weren't searched for, and may lie lower. Thresholds of attachment aren't checked against measurements."], "members": [{"member": "e⁻ + CH → C⁻ + H", "ωB97M-V": 2.13, "PBE0-D3(BJ)": 2.0, "r²SCAN-D4": 1.85, "B2GP-PLYP-D3(BJ)": 2.18, "CCSD(T)": 2.18}, {"member": "e⁻ + CHF2 → CF2⁻ + H", "ωB97M-V": 2.46, "PBE0-D3(BJ)": 2.58, "r²SCAN-D4": 2.53, "B2GP-PLYP-D3(BJ)": 2.53, "CCSD(T)": 2.52}, {"member": "e⁻ + CHF3 → CF3⁻ + H", "ωB97M-V": 2.69, "PBE0-D3(BJ)": 2.82, "r²SCAN-D4": 2.76, "B2GP-PLYP-D3(BJ)": 2.77, "CCSD(T)": 2.77}], "agreement": {"margin": 0.05, "all methods": {"on_each_member's_sign": {"agree": 3, "disagree": 0}, "on_each_pair's_order": {"agree": 3, "disagree": 0}}, "PBE0-D3(BJ) against ωB97M-V": {"on_each_member's_sign": {"agree": 3, "disagree": 0}, "on_each_pair's_order": {"agree": 3, "disagree": 0}, "mean_difference": 0.04, "mean_absolute_difference_as_percent_of_the_mean_size": 5.2, "mean_absolute_difference_in_changes_between_members_as_percent_of_their_mean_size": 46.4}, "r²SCAN-D4 against ωB97M-V": {"on_each_member's_sign": {"agree": 3, "disagree": 0}, "on_each_pair's_order": {"agree": 3, "disagree": 0}, "mean_difference": -0.0467, "mean_absolute_difference_as_percent_of_the_mean_size": 5.8, "mean_absolute_difference_in_changes_between_members_as_percent_of_their_mean_size": 62.5}, "B2GP-PLYP-D3(BJ) against ωB97M-V": {"on_each_member's_sign": {"agree": 3, "disagree": 0}, "on_each_pair's_order": {"agree": 3, "disagree": 0}, "mean_difference": 0.0667, "mean_absolute_difference_as_percent_of_the_mean_size": 2.7, "mean_absolute_difference_in_changes_between_members_as_percent_of_their_mean_size": 5.4}, "CCSD(T) against ωB97M-V": {"on_each_member's_sign": {"agree": 3, "disagree": 0}, "on_each_pair's_order": {"agree": 3, "disagree": 0}, "mean_difference": 0.0633, "mean_absolute_difference_as_percent_of_the_mean_size": 2.6, "mean_absolute_difference_in_changes_between_members_as_percent_of_their_mean_size": 5.4}}}]}